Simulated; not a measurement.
{"material": "amorphous SiO₂/largely crystalline HfO₂ with an oxide layer of 50% Al and 50% Na", "family": "dipole layers between amorphous silica and largely crystalline hafnia", "design": {"dopant": "Na", "codopant": "Al", "share": 50}, "added_cations_1e14_per_cm2": {"Al": 3.63, "Na": 3.63}, "method": "Learned potentials made this structure. NEP89 quenched the two films, and PET-MAD relaxed them, and then, with every mass set to 25 u, melted the middle of the stack at 5000 K, held it at 3200 K for 4.5 ps, cooled it to 1400 K in 9 ps and then to 100 K, and relaxed it. r²SCAN at 500 eV (PAW, Γ point, dipole correction) then relaxed it for up to 12 steps, towards 0.12 eV/Å. Atoms tagged 0 stayed where the potentials put them, and those tagged 2 moved as one body. The undoped stacks' and crystalline oxides' values were calculated beforehand in the DFT code, with the same PAW files. A threshold shift is the vacuum step of a blank, which is the same stack with a layer of HfO₂, less this stack's.", "check_against_measurements": "This method missed its check: for six elements, differences between mean shifts were 0.32 V off, where 0.25 was allowed and predicting no change gives 0.44. That supports a large change's direction, and not its size. The other quantities are unchecked. Measured with Al alone, in other stacks: +40 mV for each 10¹⁴/cm² (Suarez-Segovia et al., IEEE Electron Device Letters), and +0.12 V for 0.56 nm of its oxide (Zheng et al., IEEE Transactions on Electron Devices, 2022). No measured shift was compared for Na.", "limits": "There is no silicon channel, gate metal or fixed charge, and the layer was put at the interface by hand. The potentials have no explicit long-range electrostatics. PET-MAD's energies favour large dipoles more than r²SCAN's do, so it probably exaggerates differences between layers. The slab's free faces can set its gap. The melt's height is fixed by an assumed volume for each oxide, which the added thickness mostly repeats.", "note": "This is one small glass. Its step scatters from glass to glass by 0.6 to 1.2 V, depending on the layer, so only the mean of many is a prediction. A state's shares are as the DFT code divides it among the atoms, and another division would give other shares.", "zero_of_the_shifts": "The blank only adds HfO₂ to HfO₂, which should shift nothing, yet its vacuum step lies 0.26 ± 0.05 V from that of the stack with no layer, for an unknown cause. So the zero of these shifts is unsure by about that much, and those from the blank were mostly more negative than the measured ones.", "threshold_shift_of_all_cells_V": {"mean": -0.811, "standard_error": 0.077, "cells": 125, "mean_from_the_stack_with_no_layer": -0.545}, "r2SCAN": {"vacuum_step_hafnia_less_silica_eV": -0.774, "slab_gap_eV": 4.295, "highest_filled_state_shares": {"Si": 0.05, "O": 0.94, "Hf": 0.0, "Al": 0.0, "Na": 0.02}, "lowest_empty_state_shares": {"Si": 0.0, "O": 0.4, "Hf": 0.6, "Al": 0.0, "Na": 0.0}, "threshold_shift_V": -1.628, "largest_force_left_eV_per_angstrom": 0.067, "dopants": {"Al": {"effective_coordination_number": 3.97, "oxygen_bond_angstrom": 1.761, "share_of_its_oxygens_on_Si": 0.6, "share_of_its_oxygens_on_Hf": 0.4}, "Na": {"effective_coordination_number": 4.35, "oxygen_bond_angstrom": 2.379, "share_of_its_oxygens_on_Si": 0.9, "share_of_its_oxygens_on_Hf": 0.3}}, "Si_O_Si_bridges": 39, "oxygens_on_one_Si": 18, "O_O_bonds": 0}, "structure_from_the_learned_potentials": {"cell_angstrom": [10.5, 10.5, 28.0], "elements": "Si O O O O O Si Si Si O O Si O O O O Si O Si O O Si Si O O O Si O O Si O O Si Si O Si O Si O O Si Si Si O O O O O Si O O O O O O O O O Si O O O Si O Si O Si O O O Si O Hf Hf Hf O O O O O O O O O O O O Hf Hf Hf O O Hf Hf Hf O Hf Hf O Hf Hf O O O O O Hf O O O Hf Hf O Hf O O O Hf O Hf O O O O O O O O Hf O O O O O O Hf Hf Hf O Hf O O O O Al Al Na O O O Al Na O O O O Al O Na Na", "tags": "1110001011101001010110000001010001111000110010010101001010110110100101012222112221122111111211222121212111221111211122122111122222122121222111221111111111111111", "positions_angstrom": [[8.462, 5.33, 11.276], [9.076, 5.293, 9.762], [4.676, 0.936, 10.167], [1.648, 9.165, 5.51], [3.771, 7.743, 5.132], [7.476, 1.032, 5.773], [2.172, 2.598, 13.189], [8.667, 5.42, 8.186], [2.82, 8.786, 15.947], [8.43, 8.274, 13.499], [3.126, 3.245, 14.342], [5.131, 8.196, 5.919], [7.431, 5.737, 14.234], [7.151, 5.95, 8.066], [3.136, 3.356, 7.075], [8.942, 3.667, 14.682], [9.757, 3.975, 6.164], [7.556, 4.005, 11.45], [4.71, 3.02, 7.047], [3.141, 1.535, 12.331], [1.925, 4.21, 9.324], [0.182, 9.459, 6.126], [2.316, 7.725, 5.828], [6.136, 0.165, 7.795], [9.752, 8.157, 5.788], [8.655, 4.036, 7.352], [6.038, 0.501, 6.235], [1.453, 8.535, 11.122], [9.465, 2.635, 5.358], [2.503, 4.367, 10.842], [4.958, 1.707, 6.109], [1.26, 6.576, 5.409], [10.224, 6.617, 5.973], [2.763, 7.566, 11.125], [0.873, 1.956, 13.798], [4.369, 2.039, 11.4], [7.561, 6.696, 11.445], [5.891, 5.716, 7.077], [1.317, 1.88, 8.377], [0.708, 3.971, 6.881], [5.868, 1.361, 9.069], [4.296, 4.206, 14.977], [0.189, 0.71, 8.535], [9.818, 6.382, 7.545], [9.33, 8.561, 11.005], [0.458, 9.828, 7.702], [9.933, 0.17, 5.41], [5.743, 2.107, 12.244], [9.016, 1.282, 6.126], [1.68, 3.688, 12.048], [6.062, 6.858, 5.903], [0.116, 0.225, 10.083], [9.345, 1.273, 7.747], [4.539, 5.926, 7.969], [3.635, 7.827, 9.746], [2.402, 7.455, 7.438], [9.489, 5.353, 12.569], [9.585, 5.311, 5.235], [0.118, 9.523, 11.226], [3.973, 3.595, 10.924], [4.741, 8.423, 7.49], [3.804, 7.866, 12.285], [8.969, 5.159, 14.132], [5.104, 2.772, 8.591], [7.97, 8.273, 11.898], [5.697, 9.625, 5.412], [1.774, 3.389, 7.946], [2.473, 5.965, 11.096], [5.662, 4.224, 6.477], [4.271, 5.544, 14.039], [3.788, 7.325, 8.245], [6.77, 9.259, 11.691], [4.417, 4.535, 22.428], [7.917, 9.788, 22.446], [6.166, 1.871, 21.332], [7.917, 0.756, 21.054], [2.674, 7.146, 19.212], [4.866, 10.152, 18.117], [6.168, 8.493, 22.816], [4.418, 3.282, 20.844], [7.92, 8.537, 20.861], [7.657, 10.433, 17.978], [4.293, 2.069, 17.202], [6.164, 5.682, 22.861], [6.163, 0.437, 22.868], [1.491, 9.35, 16.728], [6.139, 2.11, 19.166], [2.547, 5.842, 17.518], [4.338, 8.434, 18.802], [7.742, 3.67, 18.695], [8.938, 4.975, 17.916], [4.417, 0.755, 21.046], [7.434, 2.33, 14.807], [1.056, 3.137, 18.681], [4.416, 9.789, 22.443], [0.916, 0.756, 21.047], [0.916, 4.537, 22.434], [6.063, 0.969, 17.277], [4.419, 8.535, 20.86], [7.3, 7.561, 14.95], [7.915, 4.535, 22.432], [7.206, 1.599, 9.907], [2.666, 0.439, 22.864], [5.766, 3.488, 14.882], [6.197, 7.696, 19.15], [3.904, 4.69, 16.512], [2.668, 7.125, 21.341], [9.663, 3.243, 22.807], [2.542, 7.878, 14.654], [5.47, 8.043, 14.556], [4.482, 3.435, 18.694], [0.899, 8.489, 18.64], [9.67, 8.496, 22.817], [8.063, 8.526, 18.622], [9.618, 2.325, 19.036], [9.261, 0.898, 15.316], [7.917, 6.011, 21.048], [9.666, 1.874, 21.336], [6.03, 4.643, 18.59], [9.668, 7.126, 21.342], [2.668, 5.684, 22.861], [9.934, 9.808, 18.359], [6.425, 0.698, 15.358], [7.955, 7.831, 16.784], [2.689, 2.002, 19.205], [2.668, 3.244, 22.799], [0.912, 3.283, 20.85], [9.668, 0.438, 22.868], [2.667, 1.872, 21.33], [7.916, 3.283, 20.846], [0.965, 1.574, 17.344], [9.666, 5.684, 22.862], [0.918, 6.008, 21.048], [9.656, 7.436, 19.271], [0.917, 8.534, 20.86], [9.424, 0.962, 17.323], [0.917, 9.79, 22.442], [6.167, 7.126, 21.34], [6.165, 3.241, 22.801], [2.788, 0.585, 17.525], [2.74, 4.507, 18.969], [0.98, 4.46, 17.138], [4.418, 6.008, 21.043], [2.667, 8.496, 22.814], [9.918, 1.04, 13.64], [10.137, 5.643, 16.857], [5.54, 9.104, 9.958], [3.627, 7.698, 16.957], [8.333, 1.67, 12.936], [9.83, 6.079, 15.169], [4.038, 7.268, 13.904], [5.821, 4.976, 12.516], [7.735, 2.411, 16.999], [0.008, 10.155, 12.703], [3.584, 10.2, 15.813], [2.561, 9.715, 18.984], [7.372, 2.25, 11.541], [0.817, 6.918, 17.297], [5.453, 10.17, 13.462], [0.242, 8.102, 14.164]]}, "structure_after_r2SCAN": {"cell_angstrom": [10.5, 10.5, 28.0], "elements": "Si O O O O O Si Si Si O O Si O O O O Si O Si O O Si Si O O O Si O O Si O O Si Si O Si O Si O O Si Si Si O O O O O Si O O O O O O O O O Si O O O Si O Si O Si O O O Si O Hf Hf Hf O O O O O O O O O O O O Hf Hf Hf O O Hf Hf Hf O Hf Hf O Hf Hf O O O O O Hf O O O Hf Hf O Hf O O O Hf O Hf O O O O O O O O Hf O O O O O O Hf Hf Hf O Hf O O O O Al Al Na O O O Al Na O O O O Al O Na Na", "tags": "1110001011101001010110000001010001111000110010010101001010110110100101012222112221122111111211222121212111221111211122122111122222122121222111221111111111111111", "positions_angstrom": [[8.35, 5.289, 11.165], [9.105, 5.253, 9.728], [4.644, 0.923, 10.121], [1.648, 9.165, 5.51], [3.771, 7.743, 5.132], [7.476, 1.032, 5.773], [2.028, 2.472, 13.065], [8.667, 5.42, 8.186], [2.461, 8.653, 15.647], [8.241, 8.164, 13.336], [2.927, 3.124, 14.238], [5.131, 8.196, 5.919], [7.168, 5.563, 13.922], [7.151, 5.95, 8.066], [3.136, 3.356, 7.075], [8.712, 3.531, 14.523], [9.757, 3.975, 6.164], [7.412, 3.983, 11.263], [4.71, 3.02, 7.047], [3.071, 1.455, 12.232], [1.917, 4.245, 9.293], [0.182, 9.459, 6.126], [2.316, 7.725, 5.828], [6.136, 0.165, 7.795], [9.752, 8.157, 5.788], [8.655, 4.036, 7.352], [6.038, 0.501, 6.235], [1.333, 8.446, 10.994], [9.465, 2.635, 5.358], [2.445, 4.339, 10.827], [4.958, 1.707, 6.109], [1.26, 6.576, 5.409], [10.224, 6.617, 5.973], [2.672, 7.538, 11.086], [0.729, 1.808, 13.635], [4.321, 2.007, 11.365], [7.452, 6.654, 11.256], [5.891, 5.716, 7.077], [1.317, 1.88, 8.377], [0.708, 3.971, 6.881], [5.845, 1.345, 9.035], [4.1, 4.101, 14.814], [0.189, 0.71, 8.535], [9.818, 6.382, 7.545], [9.196, 8.536, 10.847], [0.458, 9.828, 7.702], [9.933, 0.17, 5.41], [5.711, 2.094, 12.186], [9.016, 1.282, 6.126], [1.56, 3.581, 11.931], [6.062, 6.858, 5.903], [0.085, 0.209, 10.071], [9.345, 1.273, 7.747], [4.539, 5.926, 7.969], [3.59, 7.792, 9.739], [2.402, 7.455, 7.438], [9.358, 5.241, 12.449], [9.585, 5.311, 5.235], [0.012, 9.438, 11.136], [3.918, 3.572, 10.925], [4.741, 8.423, 7.49], [3.707, 7.907, 12.231], [8.718, 5.008, 13.951], [5.104, 2.772, 8.591], [7.832, 8.226, 11.733], [5.697, 9.625, 5.412], [1.774, 3.389, 7.946], [2.433, 5.927, 11.127], [5.662, 4.224, 6.477], [4.054, 5.408, 13.836], [3.788, 7.325, 8.245], [6.627, 9.206, 11.54], [4.068, 4.399, 22.106], [7.568, 9.651, 22.124], [5.818, 1.734, 21.009], [7.568, 0.619, 20.732], [2.341, 7.029, 18.905], [4.502, 10.027, 17.747], [5.82, 8.357, 22.494], [4.069, 3.146, 20.521], [7.572, 8.401, 20.539], [7.302, 10.258, 17.633], [3.954, 1.948, 16.876], [5.816, 5.546, 22.539], [5.815, 0.3, 22.545], [1.116, 9.211, 16.399], [5.791, 1.962, 18.841], [2.222, 5.724, 17.242], [4.002, 8.329, 18.485], [7.413, 3.502, 18.407], [8.703, 4.77, 17.732], [4.068, 0.618, 20.724], [7.176, 2.177, 14.528], [0.708, 3.018, 18.362], [4.068, 9.653, 22.121], [0.568, 0.62, 20.725], [0.568, 4.4, 22.112], [5.729, 0.845, 16.964], [4.07, 8.398, 20.538], [7.102, 7.357, 14.732], [7.567, 4.399, 22.11], [7.204, 1.553, 9.816], [2.318, 0.303, 22.542], [5.558, 3.399, 14.749], [5.846, 7.576, 18.835], [3.674, 4.598, 16.332], [2.32, 6.989, 21.018], [9.315, 3.107, 22.485], [2.237, 7.67, 14.396], [5.264, 7.866, 14.465], [4.142, 3.322, 18.369], [0.556, 8.364, 18.346], [9.321, 8.359, 22.495], [7.728, 8.392, 18.349], [9.28, 2.15, 18.758], [8.996, 0.732, 15.086], [7.569, 5.874, 20.726], [9.317, 1.737, 21.013], [5.726, 4.491, 18.296], [9.32, 6.99, 21.02], [2.32, 5.548, 22.539], [9.584, 9.675, 18.125], [6.12, 0.585, 15.043], [7.725, 7.594, 16.562], [2.348, 1.881, 18.875], [2.319, 3.107, 22.477], [0.564, 3.147, 20.528], [9.319, 0.302, 22.546], [2.318, 1.736, 21.008], [7.568, 3.147, 20.524], [0.62, 1.458, 17.043], [9.318, 5.547, 22.54], [0.57, 5.872, 20.725], [9.326, 7.284, 18.961], [0.568, 8.398, 20.538], [9.088, 0.81, 17.078], [0.568, 9.654, 22.12], [5.819, 6.99, 21.018], [5.817, 3.105, 22.478], [2.448, 0.476, 17.194], [2.393, 4.383, 18.686], [0.681, 4.346, 16.821], [4.069, 5.872, 20.721], [2.318, 8.36, 22.492], [9.766, 0.91, 13.489], [9.815, 5.529, 16.654], [5.407, 9.148, 9.838], [3.281, 7.588, 16.663], [8.27, 1.588, 12.724], [9.463, 6.003, 14.996], [3.83, 7.13, 13.791], [5.607, 4.917, 12.259], [7.432, 2.248, 16.708], [-0.117, 9.991, 12.634], [3.209, 10.066, 15.452], [2.22, 9.602, 18.647], [7.323, 2.237, 11.407], [0.5, 6.799, 17.019], [5.121, 9.927, 13.302], [-0.057, 8.01, 14.113]]}, "run_times": ["melt and quench of 2 cells with the learned potential PET-MAD, 64 runs (160 atoms): 2,497 to 6,176 s each on 4 vCPUs (AMD EPYC, Intel Xeon).", "r²SCAN relaxation, 125 runs (160 atoms): 102 to 936 s each on 16 vCPUs (AMD EPYC, Intel Xeon).", "HSE06 single point, 4 runs (160 atoms): 386 to 855 s each on 16 vCPUs (AMD EPYC, Intel Xeon)."]}